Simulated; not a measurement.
{"formula": "Ba2Zn3Ga4Sn", "space_group": "P-4m2", "property": "Bader charges", "method": {"name": "r²SCAN, with Bader's analysis of the density", "program": "our DFT code", "known_error": "In our tests on over 100 crystals, our DFT code's and VASP's mean charges of an element differed by 0.01 e in the median, and by about 0.3 e at most, in perchlorates, where our DFT code's match a calculation with all the electrons."}, "notes": ["Sites are numbered by element in the order of the structure's list, and are given only where an element's atoms differ by 0.05 e or more.", "A Bader charge is not an oxidation state: in a salt it's usually smaller, and in an alloy it also counts how the atoms share the space.", "Our own script averages the atoms' charges, and gives any maximum of the density on a bond between two like atoms of a non-metal or metalloid to those atoms.", "Electrons between the atoms, as in an electride, count as an atom's unless the density has a maximum there.", "The values leave out spin–orbit coupling."], "values": {"mean_charges_e": {"Ba": 1.21, "Zn": -0.23, "Ga": -0.35, "Sn": -0.3}, "charges_of_unlike_sites_e": {"Zn1": -0.14, "Zn2": -0.28, "Ga1": -0.3, "Ga2": -0.29, "Ga3": -0.41}, "mean_basin_volumes_Å3": {"Ba": 26.4, "Zn": 19.7, "Ga": 22.4, "Sn": 27.5}}, "structure": {"cell": {"a": 4.53, "c": 11.158}, "sites": [["Ba", "2g", 0, 0.5, 0.257], ["Zn", "1a", 0, 0, 0], ["Zn", "2g", 0, 0.5, 0.6222], ["Ga", "1c", 0.5, 0.5, 0.5], ["Ga", "1d", 0, 0, 0.5], ["Ga", "2g", 0, 0.5, 0.8563], ["Sn", "1b", 0.5, 0.5, 0]], "relaxed_in": "r²SCAN", "starting_structure": "a calculated one from the Alexandria database"}, "ground_state": {"method": "r²SCAN", "program": "our DFT code", "energy_above_hull_meV_per_atom": 64, "magnetic_order": "none"}, "run_times": {"this_property": ["Our DFT code, r²SCAN single point with Bader charges (10 atoms, 384 k-points): 41 s on 4 vCPUs (AMD EPYC)."]}}